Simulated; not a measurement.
{"formula": "Ti4CrSi3", "space_group": "I4/mcm", "property": "surface energy and work function", "of": {"face": "(1 1 0)", "terminations": ["half a plane of Ti, with Si at 0.77 Å beneath it as cut", "half a plane of Ti, with Cr2Si2 at 1.38 Å beneath it as cut"]}, "method": {"name": "r²SCAN on a slab", "program": "dft", "known_error": "In our r²SCAN tests on four faces of Fe and Ni, work functions were 0.25 to 1.0 eV too low, and Fe's mean surface energy matched measurement; other magnets' are untested."}, "notes": ["The slab was started in the crystal's magnetic order, and no other was tried at the face.", "The surface stress is rough: in our test on one face of a metal, it went from 0.8 to 1.9 N/m with the mesh and the thickness.", "The moments are sizes, for each element's outermost atoms, however deep those lie. Each is within a sphere whose radius is about 0.4 of its atom's shortest bond, so a change in that bond at the face changes the value by that alone.", "The cut leaves half of one plane on each side, and a face that ends in a whole plane can have very different values.", "The cut breaks 23.8 Ti–Si (2.59 to 2.82 Å), 17.8 Ti–Cr (3.10 Å), 14.9 Ti–Ti (2.76 to 3.24 Å) and 5.9 Cr–Si (2.47 Å) bonds per nm², for the two new faces together.", "The slab's two sides differ, so its energy and stress are their means, and any pair of numbers is in the order of the terminations.", "The slab is bare and stoichiometric. A learned potential (PET-OMat) chose its cut and starting positions, from which r²SCAN relaxed it, with its middle held. A reconstruction may have been missed, and no other thickness was tried.", "The remaining notes are on the crystal's structure and ground state.", "r²SCAN can give a metal moments that are too large, or that the real one lacks, and can choose the wrong order."], "structure": {"cell": {"a": 9.771, "c": 4.873}, "sites": [["Ti", "16k", 0.0811, 0.2197, 0], ["Cr", "4b", 0, 0.5, 0.25], ["Si", "4a", 0, 0, 0.25], ["Si", "8h", 0.1554, 0.6554, 0]], "relaxed_in": "r²SCAN", "starting_structure": "a guess, made by putting other elements into another crystal's structure, and relaxing or resizing it with learned potentials", "slab": {"atoms": 64, "thickness_A": 13.8, "surface_cell": {"a": 4.87, "b": 13.81, "gamma": 90.0}}}, "values": {"mean_surface_energy_J_per_m2": 2.4, "work_function_eV": [4.03, 3.97], "mean_tensile_surface_stress_averaged_over_directions_N_per_m": 1.0, "outer_atoms_move_out_from_slab_middle_A": [{"Ti": -0.04}, {"Ti": -0.1}], "moment_within_spheres_of_topmost_atoms_μB": [{"Cr": 2.01}, {"Cr": 2.71}], "their_moment_within_spheres_in_the_crystal_μB": [{"Cr": 2.05}, {"Cr": 2.05}]}, "ground_state": {"method": "r²SCAN", "program": "dft", "energy_above_hull_meV_per_atom": 0, "magnetic_order": "antiferromagnetic"}, "notes_on_the_results": {"notes": ["Another cut of this face gives 2.31 J/m², as the mean of its two sides."]}, "run_times": {"this_property": ["The learned potential PET-OMat, first guess at the structure, which DFT may not use (32 atoms): 11 s on 4 vCPUs (AMD EPYC).", "The learned potential PET-OMat, screening and relaxations of candidate slabs, 4 runs: from 53 s (at most 96 atoms, 1 face) to 2.3 min (at most 96 atoms, 5 faces) on 16 vCPUs, summing to 5.4 min.", "r²SCAN relaxation in a fixed cell, 4 runs (spin-polarised, cell with vacuum): from 6.5 min (32 atoms, 64 k-points, 6 steps) to 29 min (128 atoms, 12 k-points, 6 steps) on 16 vCPUs, summing to 74 min.", "r²SCAN single point, 8 runs (spin-polarised): from 3.0 min (32 atoms, 720 k-points) to 23 min (128 atoms, 24 k-points, cell with vacuum) on 16 vCPUs (Intel Xeon), summing to 67 min.", "Together these used 39 vCPU-hours.", "These runs were for 4 cuts of its faces together."]}}